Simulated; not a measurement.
{"formula": "YCu2ScO2Se2", "space_group": "P4mm", "property": "Seebeck coefficient against doping and temperature", "of": {"carriers": "electrons"}, "method": {"name": "Boltzmann equation at a constant relaxation time, on HSE06's bands with spin–orbit coupling, as our own script fitted them to its levels and r²SCAN's", "program": "The DFT code and BoltzTraP2 26.3.1", "known_error": "In our only tests with gaps over 1 eV in r²SCAN, on three oxides and TiCoSb, whose gaps reach 2.2 eV, it fell short of all 14 measured coefficients, typically by a third. Our checks add no k-points between the lines that a note describes, so a value can occasionally be off by several times what they show, above all where many bands cross near an edge, as in a supercell."}, "notes": ["Each mass is that of one parabolic band with as many electrons and the same conductivity or Seebeck coefficient.", "The values without an axis are for grains of all orientations side by side.", "While one sign of carrier conducts, the coefficient depends on how the relaxation time changes with energy, and not on its length. The second set of values has scattering in proportion to the density of states, which in doped crystals missed measurements by more, nearly always falling short, and sometimes had the wrong sign.", "The highest power factor is sought among the dopings of 10¹⁷ to 10²¹ per cm³ that give the coefficient the carriers' own sign, and leave the Fermi level within 0.5 eV of the gap.", "Doping only moves the Fermi level in the static crystal's bands, which is crude at 10²¹ per cm³. Phonon drag and polarons are left out, and whether the crystal can be so doped or so heated isn't calculated.", "The remaining notes are on the crystal's structure and ground state.", "r²SCAN puts Cu's and Ag's filled d levels too high, so such a compound's gap is typically 0.6 to 1.1 eV too narrow, and can close."], "structure": {"cell": {"a": 3.777, "c": 8.738}, "sites": [["Y", "1a", 0, 0, 0], ["Cu", "2c", 0.5, 0, 0.3764], ["Sc", "1b", 0.5, 0.5, 0.7583], ["O", "2c", 0.5, 0, 0.8634], ["Se", "1a", 0, 0, 0.5595], ["Se", "1b", 0.5, 0.5, 0.1841]], "relaxed_in": "r²SCAN", "starting_structure": "a calculated one from the Open Quantum Materials Database"}, "values": {"net_doping_per_cm3": [1e+18, 1e+19, 1e+20, 1e+21], "seebeck_coefficient_microvolt_per_K": {"300 K": [-560, -362, -170, -42], "600 K": [-639, -440, -245, -79], "900 K": [-684, -486, -289, -108]}, "seebeck_coefficient_with_scattering_by_density_of_states_microvolt_per_K": {"300 K": [-537, -340, -150, -24], "600 K": [-608, -410, -215, -47], "900 K": [-647, -448, -251, -67]}, "seebeck_coefficient_by_axis_microvolt_per_K": {"a": {"300 K": [-577, -379, -185, -50], "600 K": [-660, -462, -265, -94], "900 K": [-709, -511, -313, -130]}, "c": {"300 K": [-550, -352, -160, -33], "600 K": [-623, -424, -229, -60], "900 K": [-662, -464, -266, -79]}}, "conductivity_over_relaxation_time_1e18_per_ohm_m_s": {"300 K": [0.022, 0.23, 2.3, 27], "600 K": [0.024, 0.24, 2.5, 27], "900 K": [0.025, 0.25, 2.5, 25]}, "conductivity_over_relaxation_time_by_axis_1e18_per_ohm_m_s": {"a": {"300 K": [0.012, 0.13, 1.4, 22], "600 K": [0.016, 0.16, 1.6, 22], "900 K": [0.018, 0.18, 1.8, 22]}, "c": {"300 K": [0.043, 0.43, 4.3, 38], "600 K": [0.042, 0.42, 4.1, 36], "900 K": [0.039, 0.39, 3.9, 33]}}, "undoped_seebeck_coefficient_microvolt_per_K": {"900 K": 146}, "undoped_seebeck_coefficient_with_scattering_by_density_of_states_microvolt_per_K": {"900 K": -332}, "undoped_seebeck_coefficient_by_axis_microvolt_per_K": {"a": {"900 K": 590}, "c": {"900 K": -1061}}, "undoped_conductivity_over_relaxation_time_1e18_per_ohm_m_s": {"900 K": 2.2e-05}, "undoped_conductivity_over_relaxation_time_by_axis_1e18_per_ohm_m_s": {"a": {"900 K": 2.4e-05}, "c": {"900 K": 1.8e-05}}, "undoped_carriers_of_each_sign_per_cm3": {"900 K": 410000000000000.0}, "fermi_level_above_the_conduction_band_bottom_eV": {"300 K": [-0.11, -0.04, 0.03, 0.25], "600 K": [-0.26, -0.14, -0.01, 0.24], "900 K": [-0.43, -0.25, -0.06, 0.22]}, "conductivity_mass_in_electron_masses": {"300 K": [1.3, 1.2, 1.2, 1.0], "600 K": [1.2, 1.2, 1.1, 1.1], "900 K": [1.1, 1.1, 1.1, 1.1]}, "seebeck_mass_in_electron_masses": {"300 K": [1.7, 1.7, 1.6, 1.4], "600 K": [1.5, 1.5, 1.5, 1.4], "900 K": [1.5, 1.5, 1.4, 1.3]}, "highest_power_factor_over_relaxation_time_1e10_W_per_m_K2_s": {"300 K": 6.9, "600 K": 19, "900 K": 32}, "doping_at_that_power_factor_per_cm3": {"300 K": 1e+20, "600 K": 4e+20, "900 K": 6e+20}, "seebeck_coefficient_at_that_power_factor_microvolt_per_K": {"300 K": -141, "600 K": -132, "900 K": -150}, "gap_of_these_bands_eV": 2.1}, "ground_state": {"method": "r²SCAN", "program": "dft", "energy_above_hull_meV_per_atom": 52, "magnetic_order": "none"}, "notes_on_the_results": {"notes": ["The bands are r²SCAN's, corrected by a fit to HSE06's own levels at 41 k-points. Near the edges the fit misses a point that is left out of it by about 6 meV, on average.", "The bands have a gap of 2.10 eV, against a gap of 1.33 eV in r²SCAN with spin–orbit coupling.", "Within 0.3 eV of their bottom, the conduction bands have minima at M (one valley) and at Γ (one valley, 0.12 eV higher). Valleys with a barrier of under 15 meV between them count as one. Where two bands cross, the interpolation can make the crossing look like a valley.", "The sums count the calculated bands' states within 1.2 eV of the band edges, with BoltzTraP2's limit on the Fermi function's argument (fd._FD_XMAX) set to 60. For the second set, our script finds the mean squared velocity at each energy in bins of 0.005 meV, on up to eight randomly shifted k-meshes.", "BoltzTraP2 interpolated the bands from 758 k-points that symmetry leaves distinct, and misses further points near the edges by about 1 meV. The crystal's lattice planes lie up to 8.7 Å apart, so each k-point near a band edge was put on a line of 12 across the zone, at right angles to those planes. As a check, the sums were repeated with lines of half as many, and with a Fourier series that is smoother from one line to the next, each time with other random shifts. That changes the given tables of Seebeck coefficients and conductivities by 1% or less, with a coefficient's size taken as at least 86 μV/K and at most 500.", "The undoped values hang on the gap, and the coefficient above all on the assumption that electrons and holes have the same relaxation time. At 900 K the two sets disagree even in its sign, so the bands alone don't settle it. At 900 K they hold only for a perfect crystal, since a real one's defects can outnumber so few carriers. At 300 and 600 K so few carriers cross the gap that they aren't given."]}, "run_times": {"this_property": ["r²SCAN+SOC single point with band energies, 4 runs (8 atoms, 72 k-points): from 13 s (bands at 40 k-points) to 26 s (bands at 129 k-points) on 16 vCPUs (AMD EPYC), summing to 75 s.", "r²SCAN+SOC single point with band energies, 2 runs (8 atoms, 72 k-points): 23 s (bands at 10 k-points) and 26 s (bands at 19 k-points) on 4 vCPUs (Intel Xeon).", "Gaussian-process model of a hybrid's correction to the bands, 3 runs: 1 to 2 s each on 4 vCPUs, summing to 4 s.", "HSE06+SOC single point with band energies, 2 runs (8 atoms, 36 k-points, light settings): 57 s (bands at 13 k-points) and 62 s (bands at 18 k-points) on 16 vCPUs (AMD EPYC).", "r²SCAN+SOC single point with band energies, 3 runs (8 atoms, 72 k-points): from 65 s (bands at 130 k-points) to 70 s (bands at 131 k-points) on 16 vCPUs (Intel Xeon), summing to 3.4 min.", "BoltzTraP2, band interpolation and Boltzmann transport, 3 runs (8 atoms, 16 bands): from 14 s (758 irreducible k-points) to 16 s (604 irreducible k-points) on 4 vCPUs (AMD EPYC), summing to 46 s.", "BoltzTraP2, band interpolation and search for valleys (8 atoms, 16 bands, 372 irreducible k-points): 3 s on 4 vCPUs (AMD EPYC).", "Together these used 1.9 vCPU-hours."]}}